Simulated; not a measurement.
{"formula": "ZnCrO4", "space_group": "Cmcm", "property": "Seebeck coefficient against doping and temperature", "of": {"carriers": "electrons"}, "method": {"name": "Boltzmann equation at a constant relaxation time, on r²SCAN's bands with spin–orbit coupling", "program": "The DFT code and BoltzTraP2 26.3.1", "known_error": "In our only tests with gaps over 1 eV in r²SCAN, on three oxides and TiCoSb, whose gaps reach 2.2 eV, it fell short of all 14 measured coefficients, typically by a third."}, "notes": ["BoltzTraP2 interpolated the bands from 95 k-points that symmetry leaves distinct, and misses further points near the edges by about 1 meV.", "Each mass is that of one parabolic band with as many electrons and the same conductivity or Seebeck coefficient.", "The values without an axis are for grains of all orientations side by side.", "While one sign of carrier conducts, the coefficient depends on how the relaxation time changes with energy, and not on its length. The second set of values has scattering in proportion to the density of states, which in doped crystals missed measurements by more, nearly always falling short, and sometimes had the wrong sign.", "Doping only moves the Fermi level in the static crystal's bands, which is crude at 10²¹ per cm³. Phonon drag and polarons are left out, and whether the crystal can be so doped or so heated isn't calculated.", "The remaining notes are on the crystal's structure and ground state.", "The gap in r²SCAN is typically 20 to 30% too narrow, by our tests."], "caution": "Some of these results are doubtful; see the notes after them.", "structure": {"cell": {"a": 5.503, "b": 8.281, "c": 6.279}, "sites": [["Zn", "4a", 0, 0, 0], ["Cr", "4c", 0, 0.3587, 0.25], ["O", "8f", 0, 0.2461, 0.0412], ["O", "8g", 0.2481, 0.974, 0.25]], "relaxed_in": "r²SCAN", "starting_structure": "a calculated one from the Materials Project"}, "values": {"net_doping_per_cm3": [1e+18, 1e+19, 1e+20, 1e+21], "seebeck_coefficient_microvolt_per_K": {"300 K": [-625, -427, -238, -105], "600 K": [-742, -544, -349, -172], "900 K": [-801, -603, -406, -216]}, "seebeck_coefficient_with_scattering_by_density_of_states_microvolt_per_K": {"300 K": [-554, -356, -169, -39], "600 K": [-654, -456, -262, -91], "900 K": [-719, -520, -323, -138]}, "seebeck_coefficient_by_axis_microvolt_per_K": {"a": {"300 K": [-662, -465, -278, -142], "600 K": [-789, -591, -394, -206], "900 K": [-832, -634, -436, -240]}, "b": {"300 K": [-616, -418, -228, -84], "600 K": [-716, -518, -322, -143], "900 K": [-775, -576, -379, -190]}, "c": {"300 K": [-623, -426, -237, -108], "600 K": [-748, -550, -356, -182], "900 K": [-809, -611, -414, -224]}}, "conductivity_over_relaxation_time_1e18_per_ohm_m_s": {"300 K": [0.012, 0.12, 1.2, 10], "600 K": [0.01, 0.099, 0.98, 8.9], "900 K": [0.0077, 0.077, 0.76, 7.0]}, "conductivity_over_relaxation_time_by_axis_1e18_per_ohm_m_s": {"a": {"300 K": [0.0049, 0.05, 0.51, 6.5], "600 K": [0.006, 0.06, 0.6, 6.4], "900 K": [0.0056, 0.056, 0.56, 5.5]}, "b": {"300 K": [0.019, 0.19, 1.8, 14], "600 K": [0.013, 0.13, 1.3, 11], "900 K": [0.0091, 0.091, 0.9, 7.7]}, "c": {"300 K": [0.012, 0.12, 1.2, 11], "600 K": [0.01, 0.1, 1.0, 9.5], "900 K": [0.0084, 0.084, 0.83, 7.8]}}, "fermi_level_above_the_conduction_band_bottom_eV": {"300 K": [-0.12, -0.06, 0.01, 0.11], "600 K": [-0.31, -0.19, -0.07, 0.08], "900 K": [-0.53, -0.35, -0.17, 0.02]}, "conductivity_mass_in_electron_masses": {"300 K": [2.3, 2.3, 2.4, 2.7], "600 K": [2.8, 2.8, 2.9, 3.2], "900 K": [3.7, 3.7, 3.7, 4.0]}, "seebeck_mass_in_electron_masses": {"300 K": [2.8, 2.8, 2.9, 3.8], "600 K": [3.4, 3.4, 3.5, 3.8], "900 K": [3.6, 3.6, 3.6, 3.7]}, "highest_power_factor_over_relaxation_time_1e10_W_per_m_K2_s": {"300 K": 11, "600 K": 26, "900 K": 32}, "doping_at_that_power_factor_per_cm3": {"300 K": 1e+21, "600 K": 1e+21, "900 K": 1e+21}, "seebeck_coefficient_at_that_power_factor_microvolt_per_K": {"300 K": -105, "600 K": -172, "900 K": -216}, "gap_of_these_bands_eV": 2.23}, "ground_state": {"method": "r²SCAN", "program": "dft", "energy_above_hull_meV_per_atom": 0, "magnetic_order": "none"}, "notes_on_the_results": {"notes": ["The bands have a gap of 2.23 eV, against a gap of 2.24 eV without spin–orbit coupling.", "Within 0.3 eV of their bottom, the conduction bands have minima at the zone-boundary point k = (0, 1, 0) (one valley), at Γ (one valley, 0.09 eV higher), at a point near k = (0.06, 0.63, 0) (2 valleys, 0.24 eV higher) and at a point near k = (0.64, 0, 0.5) (2 valleys, 0.29 eV higher). Here k is in the reciprocal axes of the conventional cell. Valleys with a barrier of under 15 meV between them count as one.", "The highest power factor is sought among the dopings of 10¹⁷ to 10²¹ per cm³ that give the coefficient the carriers' own sign, and leave the Fermi level within 0.5 eV of the gap. At 300, 600 and 900 K it is still rising at one of those limits."]}, "run_times": {"this_property": ["r²SCAN+SOC single point with band energies, 2 runs (12 atoms, 60 k-points): 12 s (bands at 60 k-points) and 13 s (bands at 59 k-points) on 16 vCPUs (AMD EPYC).", "BoltzTraP2, band interpolation and Boltzmann transport (12 atoms, 10 bands, 95 irreducible k-points): 6 s on 4 vCPUs (AMD EPYC).", "BoltzTraP2, band interpolation and search for valleys (12 atoms, 10 bands, 95 irreducible k-points): 3 s on 4 vCPUs (AMD EPYC).", "Together these used 7.3 vCPU-minutes."]}}